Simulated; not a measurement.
{"formula": "BaPd2Al2", "space_group": "I4/mmm", "property": "orbital make-up of the electronic states", "method": {"name": "r²SCAN, with Löwdin's projections of the states", "program": "our DFT code", "known_error": "In our tests on 61 crystals, our DFT code and VASP agreed within 0.05 eV on a centre and 1 point on a share nine times in ten, but another choice of orbitals often changes a share by 10 to 60% of itself, and typically moves a centre by 0.1 eV, or by 0.3 for an early metal's d and 0.7 for a metal's p."}, "notes": ["Our DFT code projects the states on free atoms' orbitals, made orthogonal by Löwdin's method, and our own script averages over energy, so counts and shares are approximate.", "A shell's centre is the mean energy of the middle 80% of its filled states, over all its element's atoms, and its marks are the means around their 10% and 90% points. Its count includes its share of the bonds, so a formally empty shell has one too.", "Energies are from the Fermi level, and states are counted down to −12 eV, or −17 for Ba 5p and Al 3p. A shell may have gaps between its marks, so its centre is a mean and needn't be a level. Weight in a distant band can pull a mark far out, and the centre too.", "Densities of states are of both spins, and are converged to about 5%, except beside narrow peaks and in dips. Those at the Fermi level are averaged over about 0.1 eV, so beside a steep edge they take in its tail.", "The rest of the states lies in shells that aren't named, such as most elements' outer s, or in no orbital, as between the atoms. Most metals' empty p shells aren't projected on, so their neighbours' counts and shares take in part of that weight.", "The empty d shell of Ba is projected on for the shares, and not for the counts.", "The d shell of Ba is wide enough to take in part of the neighbours' states, so its weight at the Fermi level can be too high.", "These states are calculated without spin–orbit coupling, which would split Ba 5p."], "values": {"filled_shells": {"Ba 5p": {"electrons_per_atom": 6.0, "centre_eV": -13.47, "lower_mark_eV": -13.7, "upper_mark_eV": -12.7}, "Pd 4d": {"electrons_per_atom": 9.4, "centre_eV": -3.54, "lower_mark_eV": -4.6, "upper_mark_eV": -2.6}, "Al 3p": {"electrons_per_atom": 2.1, "centre_eV": -3.19, "lower_mark_eV": -6.8, "upper_mark_eV": -0.4}}, "states_at_the_fermi_level_per_eV_per_atom": 0.46, "mean_states_per_eV_per_atom_in_ranges_from_the_fermi_level": {"−1.5 to 0 eV": 0.42, "−0.3 to 0 eV": 0.47, "0 to 0.3 eV": 0.48, "0 to 1.5 eV": 0.51}, "shares_at_the_fermi_level_percent": {"Al 3p": 41, "Ba 5d": 21, "Pd 4d": 17, "the rest": 21}, "states_at_the_fermi_level_per_eV_per_atom_of_its_element": {"Ba 5d": 0.48, "Pd 4d": 0.2, "Al 3p": 0.48}}, "structure": {"cell": {"a": 4.24, "c": 12.21}, "sites": [["Ba", "2a", 0, 0, 0], ["Pd", "4e", 0, 0, 0.3631], ["Al", "4d", 0, 0.5, 0.25]], "relaxed_in": "r²SCAN", "starting_structure": "a calculated one from the Alexandria database"}, "ground_state": {"method": "r²SCAN", "program": "our DFT code", "energy_above_hull_meV_per_atom": 64, "magnetic_order": "none"}, "notes_on_the_results": {"notes": ["Within 1.5 eV of the Fermi level the density of states, per eV and atom and averaged over about 0.1 eV, is highest (0.67) at +0.60 eV. Within 1.5 eV of the Fermi level it is lowest (0.32) at −1.05 eV."]}, "run_times": {"this_property": ["Our DFT code, r²SCAN single point with density of states, 2 runs (5 atoms, 9×9×9 k-mesh, 16×16×16 k-mesh for the density of states): 24 s each on 4 vCPUs (AMD EPYC).", "Of these, the runs added for the analysis of the shells (methods run: r²SCAN) used 96 vCPU-seconds.", "Of these, the runs added for the analysis of the Fermi level (methods run: r²SCAN) used 96 vCPU-seconds.", "A calculation may also rest on runs that weren't added for it."]}}